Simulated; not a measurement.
{"material": "amorphous Co₇₅B₁₄Fe₁₁", "nominal_atomic_percent": {"B": 14.0, "Co": 75.0, "Fe": 11.0}, "how_its_cells_were_made": "The learned potential PET-OMat-S 1.0 cooled 4 melts of about 100 atoms (starting temperature 2700 to 2800 K) at 74 to 78 K/ps, with its pressure corrected to DFT's, to 45% of their starting temperature, and then to 300 K in a few ps. VASP, in r²SCAN at one k-point, with collinear spin from a ferromagnetic start, then relaxed each glass's atoms and volume at 0 K. So fast a quench leaves more disorder than a real glass has, and the composition may really crystallise or unmix.", "cell": "Number 2 of 4. One cell's values scatter about the glass's.", "atoms_in_the_cell": {"B": 14, "Co": 76, "Fe": 11}, "structure": {"method": "A learned potential's quench, relaxed in r²SCAN by VASP.", "cubic_cell_side_angstrom": 10.133, "positions_angstrom": {"B": [[0.31, 6.15, 1.58], [5.17, 9.97, 6.9], [7.73, 7.43, 0.97], [3.57, 2.3, 8.24], [4.91, 2.73, 3.6], [5.92, 4.94, 1.8], [6.34, 0.23, 0.77], [0.78, 2.44, 9.56], [5.54, 7.49, 9.13], [2.1, 3.9, 3.08], [4.16, 5.9, 4.61], [7.93, 9.56, 8.28], [1.82, 2.09, 3.18], [0.26, 2.65, 6.43]], "Co": [[4.15, 7.85, 5.27], [5.89, 1.33, 2.57], [4.8, 4.07, 5.41], [2.48, 3.56, 9.39], [2.85, 6.61, 3.27], [3.23, 8.62, 2.1], [3.69, 8.41, 9.93], [4.13, 8.03, 7.71], [4.5, 3.99, 7.92], [7.67, 7.56, 8.76], [8.72, 8.75, 6.54], [0.97, 2.91, 1.46], [1.96, 5.33, 7.81], [4.41, 6.48, 1.43], [6.0, 6.0, 7.78], [9.82, 9.25, 4.23], [4.63, 4.18, 0.46], [8.28, 2.81, 7.32], [3.5, 2.41, 1.96], [8.51, 3.03, 4.93], [4.32, 4.61, 3.04], [9.47, 9.41, 1.96], [8.05, 1.29, 1.6], [0.26, 3.69, 8.11], [1.7, 1.6, 7.72], [2.43, 1.24, 0.01], [0.01, 7.05, 5.03], [0.69, 3.14, 4.51], [5.85, 8.28, 0.86], [9.96, 1.31, 3.17], [2.14, 8.75, 4.33], [4.32, 0.22, 1.08], [2.32, 3.45, 6.56], [7.29, 0.51, 6.69], [5.05, 2.03, 9.93], [3.14, 2.85, 4.41], [8.89, 7.23, 2.76], [7.54, 8.09, 4.59], [0.51, 5.03, 10.01], [0.94, 7.82, 2.62], [6.48, 5.92, 0.12], [7.15, 9.22, 2.55], [5.11, 8.17, 3.27], [7.98, 6.46, 6.47], [3.94, 5.87, 6.64], [2.08, 6.86, 0.83], [8.9, 3.31, 2.57], [3.13, 9.68, 6.31], [8.45, 5.19, 8.67], [9.84, 8.91, 8.73], [6.94, 4.32, 6.3], [9.54, 1.0, 5.77], [5.97, 9.56, 8.87], [1.29, 9.03, 0.52], [9.62, 7.29, 0.23], [6.63, 3.82, 8.9], [8.03, 9.39, 0.17], [6.32, 8.22, 6.72], [5.71, 9.82, 4.91], [8.97, 3.1, 10.07], [3.95, 1.65, 6.23], [6.05, 6.25, 5.08], [1.7, 7.34, 8.8], [1.65, 0.91, 4.91], [9.93, 6.75, 7.68], [6.66, 3.91, 3.46], [6.15, 2.07, 5.15], [10.11, 0.87, 0.41], [1.8, 0.38, 2.22], [3.97, 0.41, 8.45], [6.84, 3.3, 1.05], [2.0, 7.21, 6.35], [5.78, 1.97, 7.59], [8.25, 5.46, 4.28], [6.64, 6.55, 2.66], [2.52, 4.76, 1.36]], "Fe": [[3.84, 5.98, 9.22], [0.79, 9.25, 6.42], [9.6, 1.02, 8.18], [1.92, 9.58, 8.5], [0.33, 5.16, 3.28], [8.47, 5.25, 1.31], [2.22, 5.16, 4.96], [9.94, 4.84, 6.06], [7.41, 1.43, 9.34], [7.81, 0.77, 4.09], [3.82, 0.55, 3.72]]}}, "density": {"method": "The volume that VASP's r²SCAN gave after the learned potential's quench.", "known_error": "Against 31 measured amorphous metals it was 3% high on average, and its root-mean-square error in a change was 9%.", "g_per_cm3": 8.37}}